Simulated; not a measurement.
{"formula": "KBe4P3", "space_group": "P4/mmm", "property": "spin–orbit splittings at the band edges", "method": {"name": "r²SCAN with spin–orbit coupling", "program": "dft", "known_error": "In our tests on 11 semiconductors with no atom heavier than tellurium, r²SCAN's split-off energies were typically 5% under the measured ones (in Carrier and Wei, arXiv:cond-mat/0403409), while its gaps are usually too narrow, and its spin splittings have had only one test against measurement (Sakano et al., arXiv:1205.3005)."}, "notes": ["The bands, and so the gap, were made self-consistent with spin–orbit coupling, with no atom moved.", "The crystal has an inversion, which with time reversal keeps every level twofold, so no band's spins are split."], "values": {"r²SCAN_gap_without_the_coupling_eV": 1.05, "r²SCAN_gap_with_the_coupling_eV": 1.03, "valence_top_at": "Γ", "conduction_bottom_at": "M", "valence_spin_splitting_meV": 0, "valence_spin_splitting_coefficient_α_eV_Å": 0, "conduction_spin_splitting_meV": 0, "conduction_spin_splitting_coefficient_α_eV_Å": 0}, "structure": {"cell": {"a": 3.633, "c": 9.52}, "sites": [["K", "1a", 0, 0, 0], ["Be", "4i", 0, 0.5, 0.3522], ["P", "1b", 0, 0, 0.5], ["P", "2h", 0.5, 0.5, 0.2306]], "relaxed_in": "r²SCAN", "starting_structure": "a calculated one, made by putting other elements into a structure from the Materials Project or the Crystallography Open Database and relaxing it with the learned potential PET-OMat"}, "ground_state": {"method": "r²SCAN", "program": "dft", "energy_above_hull_meV_per_atom": 0, "magnetic_order": "none"}, "notes_on_the_results": {"notes": ["Without the coupling, neither edge is a threefold level that lies clear of the other bands, so no split-off energy is given.", "The remaining notes are on the crystal's structure and ground state.", "At its size, the gap in r²SCAN is typically 20 to 40% too narrow, by our tests, and can be under half the real one."]}, "run_times": {"this_property": ["r²SCAN+SOC single point with band energies (8 atoms, 100 k-points, with a search for the band edges over many further k-points): 6 s on 16 vCPUs (AMD EPYC)."]}}